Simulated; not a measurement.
{"formula": "Sr3Mg7Zn2", "space_group": "R-3m", "property": "plasma frequency and Fermi velocity", "method": {"name": "r²SCAN", "program": "The DFT code and BoltzTraP2 26.3.1", "known_error": "In our tests on 28 metals, its plasma frequencies missed the measured ones by 13% in the median and were mostly too high, most of all in the magnets Fe and FeSn, at 1.7 and 2.6 times the measured."}, "notes": ["BoltzTraP2 interpolated the bands from 1248 irreducible k-points. The sums over the Fermi surface are at 300 K, without spin–orbit coupling. The plasma frequency is Drude's, unscreened. All electrons are taken to have one mean free path λ, which isn't calculated. Correlations that make electrons heavier are left out."], "values": {"plasma_frequency_eV": 3.94, "rms_fermi_velocity_1e5_m_per_s": 5.46, "resistivity_times_mean_free_path_1e-16_ohm_m2": 19.0, "lowest_plasma_frequency_eV": 3.79, "highest_plasma_frequency_eV": 4.22, "resistivity_times_mean_free_path_along_best_axis_1e-16_ohm_m2": 17.7, "resistivity_times_mean_free_path_along_worst_axis_1e-16_ohm_m2": 19.8}, "structure": {"cell": {"a": 6.324, "c": 28.702}, "sites": [["Sr", "3a", 0, 0, 0], ["Sr", "6c", 0, 0, 0.1439], ["Mg", "3b", 0, 0, 0.5], ["Mg", "18h", 0.1662, 0.8338, 0.2585], ["Zn", "6c", 0, 0, 0.3336]], "relaxed_in": "r²SCAN", "starting_structure": "a calculated one from the Alexandria database"}, "ground_state": {"method": "r²SCAN", "program": "dft", "energy_above_hull_meV_per_atom": 23, "magnetic_order": "none"}, "notes_on_the_results": {"notes": ["The plasma frequency is 3.79 eV in the ab plane and 4.22 along c, with a root mean square of 3.94. On their own k-mesh, these sums have 0.55 states per eV and atom at the Fermi level.", "The resistivity times λ is 19.8 × 10⁻¹⁶ Ω m² in the ab plane and 17.7 along c, with a harmonic mean of 19.0."]}, "run_times": {"this_property": ["r²SCAN single point with band energies, 9 runs (12 atoms, 196 k-points): from 7 s (bands at 35 k-points) to 42 s (bands at 1,248 k-points) on 16 vCPUs (AMD EPYC), summing to 2.8 min.", "BoltzTraP2, band interpolation and Boltzmann transport, 5 runs (12 atoms, 9 bands): from 4 s (35 irreducible k-points) to 16 s (1,248 irreducible k-points) on 4 vCPUs (AMD EPYC), summing to 43 s.", "Together these used 48 vCPU-minutes."]}}